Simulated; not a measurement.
{"formula": "Sr5ZnIn2", "space_group": "Pbam", "property": "orbital make-up of the electronic states", "method": {"name": "r²SCAN, with Löwdin's projections of the states", "program": "our DFT code", "known_error": "In our tests on 61 crystals, our DFT code and VASP agreed within 0.05 eV on a centre and 1 point on a share nine times in ten, but another choice of orbitals often changes a share by 10 to 60% of itself, and typically moves a centre by 0.1 eV, or by 0.3 for an early metal's d and 0.7 for a metal's p."}, "notes": ["Our DFT code projects the states on free atoms' orbitals, made orthogonal by Löwdin's method, and our own script averages over energy, so counts and shares are approximate.", "A shell's centre is the mean energy of the middle 80% of its filled states, over all its element's atoms, and its marks are the means around their 10% and 90% points. Its count includes its share of the bonds, so a formally empty shell has one too.", "In our tests against measurement (in arXiv:1505.05245 and arXiv:2007.11150), r²SCAN put the d states of Zn and Cd 1.6 to 3.2 eV too high.", "Energies are from the Fermi level, and states are counted down to −17 eV. A shell may have gaps between its marks, so its centre is a mean and needn't be a level. Weight in a distant band can pull a mark far out, and the centre too.", "Densities of states are of both spins, and are converged to about 5%, except beside narrow peaks and in dips. Those at the Fermi level are averaged over about 0.1 eV, so beside a steep edge they take in its tail.", "The rest of the states lies in shells that aren't named, such as most elements' outer s, or in no orbital, as between the atoms. Most metals' empty p shells aren't projected on, so their neighbours' counts and shares take in part of that weight.", "The empty d shell of Sr is projected on for the shares, and not for the counts.", "The d shell of Sr is wide enough to take in part of the neighbours' states, so its weight at the Fermi level can be too high.", "These states are calculated without spin–orbit coupling, which would split In 5p."], "values": {"filled_shells": {"Zn 3d": {"electrons_per_atom": 10.0, "centre_eV": -7.21, "lower_mark_eV": -7.3, "upper_mark_eV": -7.1}, "In 5s": {"electrons_per_atom": 1.7, "centre_eV": -5.01, "lower_mark_eV": -5.7, "upper_mark_eV": -3.0}, "In 5p": {"electrons_per_atom": 3.4, "centre_eV": -0.92, "lower_mark_eV": -2.1, "upper_mark_eV": -0.3}}, "states_at_the_fermi_level_per_eV_per_atom": 0.23, "mean_states_per_eV_per_atom_in_ranges_from_the_fermi_level": {"−1.5 to 0 eV": 0.77, "−0.3 to 0 eV": 0.69, "0 to 0.3 eV": 0.41, "0 to 1.5 eV": 0.69}, "shares_at_the_fermi_level_percent": {"Sr 4d": 48, "In 5p": 33, "In 5s": 1, "the rest": 17}, "states_at_the_fermi_level_per_eV_per_atom_of_its_element": {"Sr 4d": 0.18, "Zn 3d": 0.002, "In 5s": 0.01, "In 5p": 0.31}}, "structure": {"cell": {"a": 7.375, "b": 13.797, "c": 5.717}, "sites": [["Sr", "2a", 0, 0, 0], ["Sr", "4g", 0.1384, 0.2826, 0], ["Sr", "4h", 0.1621, 0.6063, 0.5], ["Zn", "2c", 0, 0.5, 0], ["In", "4h", 0.1356, 0.8697, 0.5]], "relaxed_in": "r²SCAN", "starting_structure": "a calculated one from the Alexandria database"}, "ground_state": {"method": "r²SCAN", "program": "our DFT code", "energy_above_hull_meV_per_atom": 48, "magnetic_order": "none"}, "notes_on_the_results": {"notes": ["Within 1.5 eV of the Fermi level the density of states, per eV and atom and averaged over about 0.1 eV, is highest (1.19) at −0.40 eV. It stays above half of that from −0.93 to −0.12 eV. Within 1.5 eV of the Fermi level it is lowest (0.23) at +0.05 eV."]}, "run_times": {"this_property": ["Our DFT code, r²SCAN single point with density of states, 2 runs (16 atoms, 90 k-points, 540-point k-mesh for the density of states): 59 to 80 s each on 16 vCPUs.", "Of these, the runs added for the analysis of the shells (methods run: r²SCAN) used 16 vCPU-minutes.", "Of these, the runs added for the analysis of the Fermi level (methods run: r²SCAN) used 21 vCPU-minutes.", "A calculation may also rest on runs that weren't added for it."]}}